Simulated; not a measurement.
{"series": "Loss of Br from BBrₙ as a radical, in the gas", "what_changes": "the number of ligands, n", "about": "These values are gathered from the members' own records, and the series may have further members that aren't given here. A pair of members is compared in the methods that have both. The methods disagree on it if two put it in opposite orders, each by more than any stated margin, and it's otherwise too close to tell if one is within that margin. Signs are counted likewise. A percentage is null where the mean size is within the margin. Agreement between methods doesn't show that they're right.", "quantities": [{"quantity": "the reaction's enthalpy at 298 K, in kJ/mol", "methods_and_checks": ["Single points, in Gaussian bases, on PBE0-D3(BJ) structures, with shared vibrational and spin–orbit terms. CCSD(T) is in a triple-zeta basis, with MP2's correction to quadruple zeta. A member may never have been made. The check that follows covers only the members that are marked as within it. On 36 measured main-group bond enthalpies (nearly all to H, halogens or alkyls, and none of them to Ga or In), ωB97M-V is off by a mean of 10 kJ/mol (3.1%), and passes the marks that were set beforehand."], "members": [{"member": "BBr3", "ωB97M-V": 410.6, "PBE0-D3(BJ)": 405.6, "r²SCAN-D4": 397.9, "ωB97M(2)": 415.6, "CCSD(T)": 409.3}, {"member": "BBr2", "ωB97M-V": 254.4, "PBE0-D3(BJ)": 300.1, "r²SCAN-D4": 311.9, "ωB97M(2)": 271.0, "CCSD(T)": 257.7}, {"member": "BBr", "ωB97M-V": 424.0, "PBE0-D3(BJ)": 427.7, "r²SCAN-D4": 430.1, "ωB97M(2)": 426.7, "CCSD(T)": 420.6}], "agreement": {"margin": 4.0, "all methods": {"on_each_member's_sign": {"agree": 3, "disagree": 0}, "on_each_pair's_order": {"agree": 3, "disagree": 0}}, "PBE0-D3(BJ) against ωB97M-V": {"on_each_member's_sign": {"agree": 3, "disagree": 0}, "on_each_pair's_order": {"agree": 3, "disagree": 0}, "mean_difference": 14.8, "mean_absolute_difference_as_percent_of_the_mean_size": 5.0, "mean_absolute_difference_in_changes_between_members_as_percent_of_their_mean_size": 29.9}, "r²SCAN-D4 against ωB97M-V": {"on_each_member's_sign": {"agree": 3, "disagree": 0}, "on_each_pair's_order": {"agree": 3, "disagree": 0}, "mean_difference": 17.0, "mean_absolute_difference_as_percent_of_the_mean_size": 7.0, "mean_absolute_difference_in_changes_between_members_as_percent_of_their_mean_size": 41.4}, "ωB97M(2) against ωB97M-V": {"on_each_member's_sign": {"agree": 3, "disagree": 0}, "on_each_pair's_order": {"agree": 3, "disagree": 0}, "mean_difference": 8.1, "mean_absolute_difference_as_percent_of_the_mean_size": 2.2, "mean_absolute_difference_in_changes_between_members_as_percent_of_their_mean_size": 8.2}, "CCSD(T) against ωB97M-V": {"on_each_member's_sign": {"agree": 3, "disagree": 0}, "on_each_pair's_order": {"agree": 3, "disagree": 0}, "mean_difference": -0.467, "mean_absolute_difference_as_percent_of_the_mean_size": 0.7, "mean_absolute_difference_in_changes_between_members_as_percent_of_their_mean_size": 4.0}}}, {"quantity": "the length of the bond that breaks, in Å", "methods_and_checks": ["Relaxed in PBE0-D3(BJ), in the DFT code. On 33 measured gas-phase bond lengths, PBE0-D3(BJ) is off by a mean of 0.009 Å (0.5%), and passes the marks that were set beforehand."], "members": [{"member": "BBr3", "PBE0-D3(BJ)": 1.894}, {"member": "BBr2", "PBE0-D3(BJ)": 1.876}, {"member": "BBr", "PBE0-D3(BJ)": 1.889}]}]}